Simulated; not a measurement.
{"formula": "MgCd2RuO6", "space_group": "P2_1/c", "property": "Bader charges", "method": {"name": "r²SCAN, with Bader's analysis of the density", "program": "our DFT code", "known_error": "In our tests on over 100 crystals, our DFT code's and VASP's mean charges of an element differed by 0.01 e in the median, and by about 0.3 e at most, in perchlorates, where our DFT code's match a calculation with all the electrons."}, "notes": ["A Bader charge is not an oxidation state: in a salt it's usually smaller, and in an alloy it also counts how the atoms share the space.", "Our own script averages the atoms' charges, and gives any maximum of the density on a bond between two like atoms of a non-metal or metalloid to those atoms.", "Electrons between the atoms, as in an electride, count as an atom's unless the density has a maximum there.", "The remaining notes are on the crystal's structure and ground state.", "Without a U, r²SCAN can turn an insulating oxide or halide with moments into a metal.", "r²SCAN can give a metal moments that are too large, or that the real one lacks, and can choose the wrong order."], "caution": "The crystal's structure or ground state is in some doubt; see the notes after the results.", "structure": {"cell": {"a": 5.344, "b": 5.454, "c": 9.333, "beta": 124.68}, "sites": [["Mg", "2a", 0, 0, 0], ["Cd", "4e", 0.2583, 0.0465, 0.7501], ["Ru", "2d", 0.5, 0, 0.5], ["O", "4e", 0.1614, 0.0385, 0.2597], ["O", "4e", 0.2552, 0.6885, 0.0486], ["O", "4e", 0.3719, 0.208, 0.0552]], "relaxed_in": "r²SCAN", "starting_structure": "a calculated one from the Alexandria database"}, "values": {"mean_charges_e": {"Mg": 1.77, "Cd": 1.36, "Ru": 2.26, "O": -1.13}, "mean_basin_volumes_Å3": {"Mg": 4.5, "Cd": 13.5, "Ru": 9.1, "O": 11.9}}, "ground_state": {"method": "r²SCAN", "program": "our DFT code", "energy_above_hull_meV_per_atom": 42, "magnetic_order": "ferromagnetic"}, "notes_on_the_results": {"notes": ["The remaining notes are on the crystal's structure and ground state.", "The ground state leaves out spin–orbit coupling, which is strong on Ru, and can change or remove the moments, and with them the order and any gap."]}, "run_times": {"this_property": ["Our DFT code, r²SCAN single point with Bader charges (20 atoms, 576 k-points, spin-polarised): 1.8 min on 16 vCPUs (Intel Xeon)."]}}